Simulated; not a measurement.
{"material": "amorphous BTaO₄ on GaN", "family": "amorphous insulators on GaN and silicon carbide", "design": {"channel": "GaN", "host": "Ta", "guest": "B", "share": 0.5, "nitrogen": 0}, "what": "one cell of amorphous BTaO₄", "formula": "Ta18B18O72", "method": "Quenched from the melt with the learned potential PET-MAD, which also gave the vibrations, and relaxed with its cell in r²SCAN (our DFT code). The gap with vibrations is from one snapshot, so its difference from the gap at rest is noisy. A gap is at Γ. It passes over one filled level for every 20 anions, and up to as many empty ones that are spread over fewer than ten atoms. The optical permittivity is from r²SCAN in VASP.", "check_against_measurements": {"summary": "Barriers for holes were compared with 18 photoemission values from three groups, mostly of simple oxides on GaN. A change of insulator within one group's values was 0.63 eV off, against 1.03 eV for predicting no change, but among the metal oxides alone it was hardly better than predicting no change. Barriers for electrons failed the same check (1.6 eV off, no better than no change), and oxynitrides, the interface's own dipole and the other properties are unchecked.", "properties": {"barrier for holes": {"bar": "missed, with an error in a change of 0.63 eV, where 0.5 was allowed and predicting no change gives 1.03", "least_change_taken_as_resolved": "0.65 eV"}}, "failed": {"barrier for electrons": "an error in a change of 1.63 eV, against a bar of 0.50 and 1.60 for predicting no change"}}, "known_limit": "Against 12 measured cases on GaN and SiC, ten of this method's conduction edges were within about 0.8 eV, as often high as low. MgO's was about 3 eV too low, and that of an oxide of Al and Ti 1.5 eV too high. So a change in the barrier for electrons between insulators was no better than predicting none.", "caveats": ["By our own rule, a cell is partly crystallised if its cations' strongest Bragg peak is over half a perfect crystal's. Glassy ones have 0.15 to 0.4 of it, and some lie between.", "The hybrid's gaps of these glasses can miss those of real films by about 2 eV either way. Silica's is 9.9 eV against a measured 8.9 (Afanas'ev and Stesmans, 2000), and MgO's barriers on GaN are 2.3 eV for holes and 0.1 for electrons, against a measured 1.2 and 2.8 (Supardan and colleagues, 2019)."], "quench_ps": 13.8, "partly_crystallised": false, "density_g_cm3": 5.113, "optical_permittivity_zz": 3.269, "gap_ev": {"r2scan": 4.072, "hse06": 5.196, "dielectric_dependent_pbe0": 6.506, "dielectric_dependent_pbe0_with_vibrations": 6.381}, "cations": {"B": {"anions_around": 3.167, "median_bond_angstrom": 1.374}, "Ta": {"anions_around": 5.833, "median_bond_angstrom": 1.965}}, "largest_force_left_ev_angstrom": 0.034, "structure_from_learned_potential": {"lattice_angstrom": [[11.452, 0.0, 0.0], [0.0, 11.452, 0.0], [0.0, 0.0, 11.452]], "sites_fractional": [["O", 0.4297, 0.1999, 0.8464], ["B", 0.2701, 0.4687, 0.4989], ["O", 0.8958, 0.9148, 0.3785], ["O", 0.234, 0.218, 0.784], ["Ta", 0.4263, 0.6908, 0.947], ["B", 0.6025, 0.4872, 0.9049], ["O", 0.4026, 0.6838, 0.3637], ["O", 0.7837, 0.7249, 0.9825], ["B", 0.4333, 0.9799, 0.3276], ["O", 0.6708, 0.637, 0.6657], ["O", 0.2422, 0.309, 0.1313], ["O", 0.4064, 0.1922, 0.5569], ["Ta", 0.6007, 0.2297, 0.2405], ["O", 0.5979, 0.7334, 0.8808], ["O", 0.7276, 0.0816, 0.7768], ["O", 0.885, 0.9244, 0.7233], ["B", 0.4128, 0.4154, 0.6451], ["B", 0.0989, 0.8282, 0.4478], ["O", 0.7734, 0.0122, 0.9652], ["O", 0.3224, 0.1063, 0.0046], ["O", 0.1302, 0.0573, 0.1718], ["O", 0.2307, 0.5416, 0.4163], ["O", 0.6303, 0.5284, 0.2893], ["O", 0.6658, 0.9646, 0.4752], ["O", 0.6692, 0.1142, 0.1475], ["B", 0.5048, 0.9295, 0.9938], ["Ta", 0.5453, 0.7439, 0.6924], ["O", 0.0787, 0.779, 0.8641], ["O", 0.8538, 0.4859, 0.5853], ["O", 0.1159, 0.3944, 0.2818], ["O", 0.1263, 0.9898, 0.7445], ["O", 0.2703, 0.6573, 0.973], ["O", 0.6963, 0.5583, 0.9], ["Ta", 0.7525, 0.8309, 0.389], ["Ta", 0.1034, 0.6952, 0.0124], ["Ta", 0.0054, 0.0118, 0.2883], ["O", 0.9446, 0.6998, 0.6749], ["O", 0.1195, 0.9205, 0.3737], ["O", 0.0065, 0.4375, 0.4507], ["O", 0.1358, 0.1548, 0.5466], ["Ta", 0.0243, 0.8466, 0.72], ["O", 0.7113, 0.3523, 0.2215], ["B", 0.7353, 0.0986, 0.8927], ["O", 0.7276, 0.2815, 0.5696], ["O", 0.2176, 0.225, 0.3129], ["O", 0.3704, 0.0232, 0.665], ["O", 0.7629, 0.5362, 0.134], ["O", 0.5177, 0.0646, 0.3421], ["Ta", 0.8687, 0.669, 0.1238], ["B", 0.7064, 0.4717, 0.2151], ["O", 0.5295, 0.3162, 0.3767], ["Ta", 0.5685, 0.2589, 0.5229], ["Ta", 0.1035, 0.5823, 0.3119], ["B", 0.3394, 0.2897, 0.8247], ["O", 0.6224, 0.3768, 0.8622], ["O", 0.8104, 0.6698, 0.4252], ["Ta", 0.735, 0.9829, 0.6441], ["Ta", 0.4081, 0.3697, 0.0706], ["O", 0.6832, 0.1579, 0.379], ["B", 0.4759, 0.7761, 0.4177], ["O", 0.4328, 0.2313, 0.1813], ["O", 0.4127, 0.692, 0.7767], ["Ta", 0.8163, 0.6502, 0.5873], ["Ta", 0.0916, 0.2793, 0.4385], ["O", 0.3533, 0.0057, 0.2408], ["O", 0.9491, 0.5912, 0.2492], ["O", 0.0935, 0.8458, 0.5671], ["Ta", 0.2203, 0.1006, 0.6767], ["B", 0.8272, 0.2192, 0.5648], ["O", 0.3234, 0.3521, 0.9354], ["O", 0.5072, 0.0378, 0.9414], ["B", 0.924, 0.4115, 0.5307], ["O", 0.4147, 0.8555, 0.9665], ["O", 0.0823, 0.7192, 0.4031], ["O", 0.897, 0.0036, 0.1664], ["Ta", 0.7387, 0.9623, 0.1203], ["B", 0.451, 0.0969, 0.6145], ["O", 0.689, 0.9618, 0.2868], ["B", 0.6341, 0.2932, 0.9447], ["B", 0.6403, 0.0393, 0.3756], ["B", 0.1944, 0.3192, 0.2396], ["O", 0.5267, 0.3837, 0.6187], ["O", 0.7736, 0.8222, 0.5666], ["O", 0.4248, 0.8875, 0.3961], ["O", 0.9899, 0.5864, 0.0063], ["B", 0.6946, 0.6765, 0.9226], ["O", 0.3578, 0.3764, 0.7389], ["O", 0.4964, 0.6933, 0.1084], ["Ta", 0.2769, 0.1245, 0.1621], ["O", 0.4956, 0.5173, 0.956], ["O", 0.4901, 0.7558, 0.5428], ["O", 0.9308, 0.2885, 0.5512], ["O", 0.5716, 0.0986, 0.6107], ["B", 0.418, 0.1145, 0.9271], ["O", 0.2152, 0.3613, 0.5105], ["O", 0.7848, 0.7915, 0.2059], ["O", 0.8337, 0.103, 0.5714], ["O", 0.7102, 0.2058, 0.9389], ["O", 0.363, 0.4937, 0.5682], ["O", 0.4094, 0.49, 0.1834], ["O", 0.6058, 0.8925, 0.7119], ["Ta", 0.4994, 0.6211, 0.2513], ["O", 0.1689, 0.6328, 0.1756], ["O", 0.0056, 0.7852, 0.1059], ["O", 0.5903, 0.7556, 0.3545], ["O", 0.5675, 0.3109, 0.0474], ["O", 0.9966, 0.1616, 0.3524], ["O", 0.591, 0.8996, 0.0681]]}, "structure_after_r2scan": {"lattice_angstrom": [[11.328, -0.232, -0.104], [-0.232, 11.598, 0.226], [-0.104, 0.226, 11.39]], "sites_fractional": [["O", 0.4272, 0.1981, 0.848], ["B", 0.2598, 0.4881, 0.52], ["O", 0.8956, 0.9216, 0.385], ["O", 0.2302, 0.2167, 0.784], ["Ta", 0.4282, 0.6833, 0.9428], ["B", 0.6059, 0.4842, 0.9013], ["O", 0.4031, 0.6698, 0.3541], ["O", 0.7886, 0.7261, 0.9786], ["B", 0.4338, 0.9784, 0.3274], ["O", 0.6605, 0.6234, 0.6653], ["O", 0.2479, 0.3172, 0.1368], ["O", 0.3887, 0.1897, 0.5793], ["Ta", 0.6115, 0.2227, 0.2398], ["O", 0.6004, 0.7251, 0.8759], ["O", 0.7254, 0.0745, 0.7697], ["O", 0.8855, 0.9166, 0.7199], ["B", 0.4106, 0.4247, 0.6515], ["B", 0.0999, 0.839, 0.4451], ["O", 0.7776, 0.0197, 0.9634], ["O", 0.3232, 0.1055, 0.0131], ["O", 0.1247, 0.0758, 0.1769], ["O", 0.2105, 0.5683, 0.4498], ["O", 0.6341, 0.5201, 0.3034], ["O", 0.673, 0.9625, 0.4747], ["O", 0.6635, 0.1112, 0.1369], ["B", 0.501, 0.9224, 0.9875], ["Ta", 0.5449, 0.7372, 0.6852], ["O", 0.0884, 0.7746, 0.8602], ["O", 0.8535, 0.4835, 0.5797], ["O", 0.1382, 0.412, 0.289], ["O", 0.1219, 0.9911, 0.7348], ["O", 0.272, 0.6411, 0.9725], ["O", 0.702, 0.5565, 0.9029], ["Ta", 0.7548, 0.8299, 0.3918], ["Ta", 0.1084, 0.69, 0.015], ["Ta", 0.0037, 0.0299, 0.2948], ["O", 0.9358, 0.6966, 0.6821], ["O", 0.1199, 0.9429, 0.385], ["O", 0.0018, 0.4419, 0.44], ["O", 0.133, 0.1643, 0.5451], ["Ta", 0.0286, 0.843, 0.7182], ["O", 0.7137, 0.3555, 0.2239], ["B", 0.7331, 0.0986, 0.8844], ["O", 0.7216, 0.2714, 0.5675], ["O", 0.2225, 0.2376, 0.3232], ["O", 0.361, 0.0085, 0.6669], ["O", 0.7558, 0.5464, 0.1401], ["O", 0.5238, 0.06, 0.3443], ["Ta", 0.87, 0.6781, 0.1251], ["B", 0.7064, 0.4739, 0.2226], ["O", 0.5366, 0.2933, 0.3825], ["Ta", 0.5567, 0.2601, 0.5384], ["Ta", 0.1025, 0.595, 0.3186], ["B", 0.3367, 0.286, 0.8279], ["O", 0.6226, 0.3796, 0.8535], ["O", 0.817, 0.6741, 0.4281], ["Ta", 0.7405, 0.9743, 0.6437], ["Ta", 0.4179, 0.3712, 0.0669], ["O", 0.7059, 0.1454, 0.3582], ["B", 0.4757, 0.7652, 0.4079], ["O", 0.4391, 0.2325, 0.1832], ["O", 0.4105, 0.6865, 0.7714], ["Ta", 0.8105, 0.6426, 0.5908], ["Ta", 0.0943, 0.2912, 0.4378], ["O", 0.3434, 0.0183, 0.2556], ["O", 0.9486, 0.5941, 0.2524], ["O", 0.0952, 0.835, 0.5667], ["Ta", 0.2227, 0.107, 0.6729], ["B", 0.8255, 0.2171, 0.5626], ["O", 0.3213, 0.3403, 0.9398], ["O", 0.4978, 0.0316, 0.9378], ["B", 0.9208, 0.4133, 0.5235], ["O", 0.4124, 0.8437, 0.959], ["O", 0.0823, 0.7405, 0.3847], ["O", 0.8952, 0.0132, 0.171], ["Ta", 0.7366, 0.9667, 0.1183], ["B", 0.4406, 0.0872, 0.6197], ["O", 0.6834, 0.9527, 0.2834], ["B", 0.6323, 0.2913, 0.9345], ["B", 0.6483, 0.0337, 0.3705], ["B", 0.2072, 0.3321, 0.2465], ["O", 0.5196, 0.3924, 0.6131], ["O", 0.7616, 0.8105, 0.5696], ["O", 0.4263, 0.8729, 0.3745], ["O", 0.9888, 0.5855, 0.012], ["B", 0.6984, 0.6728, 0.9207], ["O", 0.3607, 0.3781, 0.7463], ["O", 0.5065, 0.6831, 0.1017], ["Ta", 0.2778, 0.1364, 0.1667], ["O", 0.4986, 0.5084, 0.9535], ["O", 0.4869, 0.7507, 0.5343], ["O", 0.927, 0.292, 0.547], ["O", 0.5598, 0.0937, 0.6033], ["B", 0.4141, 0.1117, 0.9307], ["O", 0.2118, 0.3759, 0.5234], ["O", 0.7907, 0.7953, 0.2049], ["O", 0.8359, 0.1032, 0.5716], ["O", 0.7022, 0.2035, 0.9215], ["O", 0.3595, 0.5112, 0.5845], ["O", 0.4192, 0.4829, 0.1837], ["O", 0.6033, 0.8871, 0.7078], ["Ta", 0.5089, 0.6152, 0.2506], ["O", 0.1745, 0.6395, 0.1797], ["O", 0.0116, 0.7859, 0.0978], ["O", 0.5935, 0.7467, 0.3521], ["O", 0.5735, 0.3066, 0.0406], ["O", 0.993, 0.1779, 0.35], ["O", 0.5914, 0.8949, 0.0604]]}, "run_times": ["r²SCAN and HSE06 on the channel's crystal in our DFT code (4 atoms): 11 s on 16 vCPUs (Intel Xeon).", "melt, quench and vibrations of the glass with PET-MAD, 6 runs (108 atoms): 2,777 to 2,928 s each on 4 vCPUs (AMD EPYC).", "r²SCAN relaxation of the glass in our DFT code, 6 runs (108 atoms): 196 to 463 s each on 16 vCPUs (AMD EPYC).", "levels of the glass in our DFT code, once with HSE06 and twice with dielectric-dependent PBE0, 6 runs (108 atoms): 207 to 938 s each on 16 vCPUs (AMD EPYC).", "melt and quench of the insulator on the channel with PET-MAD, 10 runs (291 atoms): 809 to 2,109 s each on 16 vCPUs (AMD EPYC, Intel Xeon).", "r²SCAN relaxation of the stack in our DFT code, 10 runs (381 atoms): 459 to 954 s each on 16 vCPUs (AMD EPYC, Intel Xeon)."]}